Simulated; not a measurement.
{"material": "PdPb₂ on β-Ga₂O₃(100)", "family": "contacts to zinc oxide and gallium oxide", "design": {"semiconductor": "beta-Ga2O3", "face": "(100)", "contact": "PdPb2"}, "name": "PdPb₂ on β-Ga₂O₃(100)", "semiconductor": "beta-Ga2O3", "semiconductor_face": "(100)", "contact": "PdPb2", "contact_structure": "relaxed from COD 1524520", "contact_space_group": "I4/mcm", "spin": "none, so any magnetic order is left out", "terminating_element": null, "segregated_element": null, "method": "Periodic cells of alternating semiconductor and contact, each with two interfaces and its own orientation of the contact, which takes the strain. The learned potential PET-MAD chose each cell's endings and arrangement. The DFT code then relaxed all but the semiconductor's middle in r²SCAN (PAW, 480 eV). A barrier joins r²SCAN's Fermi level to the bulk's HSE06 band edges through the electrostatic potential in that middle. It and the interface energy are means of the cell's two interfaces. The interface energy is against the bulk semiconductor and the strained contact, whose strain energy is the learned potential's, at the chemical potentials given, which are in the middle of any range that is left free, and against the pure element for any added atoms. That with no reservoir has each cell at the potentials that favour it least, of those that the two crystals allow. A relaxation has settled once its forces are under 0.12 eV/Å and the next step promises under 0.03 eV, or once they are under 0.35 eV/Å and two steps have gained under 0.03 eV.", "check_against_measurements": {"summary": "This method failed its comparison with measurements on such contacts. Against published electron barriers of 28 contacts on ZnO and β-Ga₂O₃, it was 0.57 eV off (root mean square), and 0.28 eV too low on average. The difference between two contacts was 0.75 eV off, which is worse than the 0.25 eV of predicting none, as it makes barriers vary with the metal far more than measured ones do. Compounds and interface energies are unchecked. That comparison came before the search was made to favour stoichiometric faces, and a rerun of most of its cases was still worse than predicting none. The calculated gaps of ZnO and β-Ga₂O₃ are only 2.50 and 4.19 eV, against a measured 3.35 (as quoted in Allen's thesis, University of Canterbury, 2008) and 4.88 (as quoted by Mock et al., Physical Review B 96, 245205, 2017), so hole barriers are probably too low. So these values are this method's, and aren't known to be a real contact's.", "properties": {}}, "notes": ["every interface is clean and at 0 K; the search lets the outer 3 to 4 Å of each crystal mix, which for a reactive metal can take up most or all of the contact, as that may be only 11 Å thick", "the search is short and can miss the lowest arrangement, and the barriers have no image lowering or band bending", "the k-mesh is shifted to leave out the zone's centre, so states at a band's very edge aren't sampled; a negative barrier means that the Fermi level lies in the band, and its size is rough", "in choosing the cells, any more or less O than a stoichiometric face has was priced at whichever end of the semiconductor's range of chemical potentials favours it least"], "caution": "Some of these results are doubtful; see the notes after them.", "electron_barrier_eV": 0.24, "hole_barrier_eV": 3.95, "hse06_band_gap_eV": 4.19, "interface_energy_J_per_m2": 1.0, "interface_energy_with_no_reservoir_J_per_m2": 1.05, "values_are": "means over the cells", "cells_without_a_result": 0, "barrier_standard_error_eV": 0.14, "barrier_standard_error_is": "from the 0.27 eV by which such a contact's cells usually scatter", "chemical_potentials_against_the_elements_eV": {"Ga": -2.61, "O": -1.74, "Pd": -0.33, "Pb": -0.17}, "cells": [{"contact_face": "(310)", "contact_strains_percent": [6.0, 2.9], "area_angstrom2": 70.6, "formula": "Ga64O96Pb25Pd10", "electron_barrier_eV": 0.23, "hole_barrier_eV": 3.96, "interface_energy_J_per_m2": 0.92, "k_mesh": [4, 2, 1], "largest_force_eV_per_angstrom": 0.114, "relaxation_settled": true, "thickest_mixed_layer_angstrom": 0.0, "contact_atoms": 35, "contact_atoms_over_3.6_angstrom_from_the_semiconductors": 30, "structure_from_the_learned_potential": {"lattice_angstrom": [[-6.077, 0.0, 0.0], [-3.038, -11.616, 0.0], [2.163, -4.275, 39.092]], "species": ["Pb", "Pb", "Pd", "Pd", "Pb", "Pb", "Pb", "Pb", "Pb", "O", "O", "O", "O", "O", "O", "O", "O", "Ga", "Ga", "Ga", "Ga", "Ga", "Ga", "Ga", "Ga", "O", "O", "O", "O", "O", "O", "O", "O", "Ga", "Ga", "Ga", "Ga", "Ga", "Ga", "Ga", "Ga", "O", "O", "O", "O", "O", "O", "O", "O", "O", "O", "O", "O", "O", "O", "O", "O", "Ga", "Ga", "Ga", "Ga", "Ga", "Ga", "Ga", "Ga", "O", "O", "O", "O", "O", "O", "O", "O", "Ga", "Ga", "Ga", "Ga", "Ga", "Ga", "Ga", "Ga", "O", "O", "O", "O", "O", "O", "O", "O", "O", "O", "O", "O", "O", "O", "O", "O", "Ga", "Ga", "Ga", "Ga", "Ga", "Ga", "Ga", "Ga", "O", "O", "O", "O", "O", "O", "O", "O", "Ga", "Ga", "Ga", "Ga", "Ga", "Ga", "Ga", "Ga", "O", "O", "O", "O", "O", "O", "O", "O", "O", "O", "O", "O", "O", "O", "O", "O", "Ga", "Ga", "Ga", "Ga", "Ga", "Ga", "Ga", "Ga", "O", "O", "O", "O", "O", "O", "O", "O", "Ga", "Ga", "Ga", "Ga", "Ga", "Ga", "Ga", "Ga", "O", "O", "O", "O", "O", "O", "O", "O", "Pb", "Pb", "Pb", "Pb", "Pd", "Pd", "Pb", "Pb", "Pb", "Pb", "Pd", "Pd", "Pb", "Pb", "Pb", "Pb", "Pd", "Pd", "Pb", "Pb", "Pb", "Pb", "Pd", "Pd", "Pb", "Pb"], "cartesian_positions_angstrom": [[-6.854, -5.811, -15.938], [-6.853, -9.434, -15.921], [-2.29, -0.587, -15.956], [-5.338, -0.605, -15.959], [-3.813, -7.354, -15.269], [-3.815, -3.048, -15.195], [-3.844, -10.426, -14.073], [-6.887, -2.163, -14.008], [-6.904, -11.723, -13.489], [-4.558, -9.941, -11.044], [-7.596, -9.946, -11.018], [-1.518, -4.123, -11.014], [-4.553, -4.118, -11.019], [-1.519, -1.595, -11.03], [-4.55, -1.584, -11.014], [-4.557, -7.417, -11.0], [-7.594, -7.42, -10.992], [-6.073, -2.887, -10.716], [-3.036, -2.886, -10.712], [-3.038, -8.66, -10.713], [-6.077, -8.663, -10.713], [-4.555, -5.765, -10.102], [-1.517, -5.768, -10.098], [-7.597, -11.566, -10.05], [-4.557, -11.57, -10.094], [-6.073, -5.745, -9.057], [-3.037, -5.747, -9.056], [-3.049, -11.563, -9.038], [-6.066, -11.561, -9.037], [-6.074, -2.883, -8.839], [-3.035, -2.885, -8.838], [-3.039, -8.716, -8.836], [-6.074, -8.715, -8.836], [-1.516, -2.859, -7.796], [-4.555, -2.86, -7.797], [-7.595, -8.67, -7.798], [-4.556, -8.671, -7.795], [-6.075, -5.846, -7.068], [-3.038, -5.846, -7.067], [-6.079, -0.042, -7.051], [-3.036, -0.042, -7.051], [-7.594, -7.044, -6.992], [-4.556, -7.044, -6.99], [-4.557, -1.237, -6.984], [-1.518, -1.242, -6.971], [-4.556, -4.463, -6.89], [-1.517, -4.464, -6.891], [-7.595, -10.273, -6.886], [-4.557, -10.273, -6.881], [-3.038, -11.458, -5.058], [-6.076, -11.458, -5.059], [-6.076, -5.652, -5.066], [-3.038, -5.652, -5.065], [-3.038, -8.846, -4.931], [-6.076, -8.846, -4.931], [-6.076, -3.038, -4.931], [-3.038, -3.038, -4.931], [-7.596, -10.055, -4.864], [-4.557, -10.055, -4.864], [-4.557, -4.247, -4.864], [-1.519, -4.247, -4.864], [-6.076, -1.428, -4.054], [-3.038, -1.428, -4.054], [-6.076, -7.236, -4.054], [-3.038, -7.236, -4.054], [-4.557, -1.385, -3.02], [-1.519, -1.385, -3.02], [-4.557, -7.193, -3.02], [-7.596, -7.193, -3.02], [-7.596, -10.19, -2.931], [-4.557, -10.19, -2.931], [-4.557, -4.382, -2.931], [-1.519, -4.382, -2.931], [-6.076, -10.147, -1.897], [-3.038, -10.147, -1.897], [-3.038, -4.339, -1.897], [-6.076, -4.339, -1.897], [-4.557, -1.52, -1.087], [-1.519, -1.52, -1.087], [-4.557, -7.328, -1.087], [-7.596, -7.328, -1.087], [-3.038, -2.729, -1.02], [-6.076, -2.729, -1.02], [-3.038, -8.537, -1.02], [-6.076, -8.537, -1.02], [-3.038, -0.118, -0.913], [-6.076, -0.118, -0.913], [-3.038, -5.926, -0.913], [-6.076, -5.926, -0.913], [-4.557, -1.303, 0.913], [-1.519, -1.303, 0.913], [-4.557, -7.111, 0.913], [-7.596, -7.111, 0.913], [-7.596, -10.308, 1.02], [-4.557, -10.308, 1.02], [-4.557, -4.5, 1.02], [-1.519, -4.5, 1.02], [-6.076, -11.517, 1.087], [-3.038, -11.517, 1.087], [-3.038, -5.709, 1.087], [-6.076, -5.709, 1.087], [-4.557, -2.89, 1.897], [-1.519, -2.89, 1.897], [-4.557, -8.698, 1.897], [-7.596, -8.698, 1.897], [-3.038, -2.847, 2.931], [-6.076, -2.847, 2.931], [-3.038, -8.655, 2.931], [-6.076, -8.655, 2.931], [-3.038, -0.036, 3.02], [-6.076, -0.036, 3.02], [-3.038, -5.844, 3.02], [-6.076, -5.844, 3.02], [-4.557, -11.61, 4.054], [-7.596, -11.61, 4.054], [-1.519, -5.802, 4.054], [-4.557, -5.802, 4.054], [-3.038, -2.982, 4.864], [-6.076, -2.982, 4.864], [-3.038, -8.79, 4.864], [-6.076, -8.79, 4.864], [-1.519, -4.192, 4.931], [-4.557, -4.192, 4.931], [-7.596, -10.0, 4.931], [-4.557, -10.0, 4.931], [-1.519, -1.578, 5.066], [-4.557, -1.579, 5.065], [-7.595, -7.385, 5.063], [-4.557, -7.385, 5.064], [-6.077, -8.572, 6.886], [-6.077, -2.768, 6.893], [-3.038, -2.768, 6.893], [-3.036, -8.572, 6.885], [-6.077, -5.99, 6.995], [-3.039, -5.989, 6.993], [-3.04, -0.188, 6.99], [-6.076, -0.187, 6.99], [-7.597, -7.185, 7.055], [-4.559, -1.387, 7.061], [-4.558, -7.186, 7.057], [-1.52, -1.385, 7.063], [-6.078, -10.176, 7.789], [-3.032, -10.176, 7.789], [-6.074, -4.366, 7.812], [-3.037, -4.367, 7.812], [-7.593, -10.138, 8.839], [-4.555, -4.338, 8.853], [-4.555, -10.142, 8.824], [-1.518, -4.339, 8.852], [-4.56, -1.487, 9.051], [-7.597, -7.295, 9.044], [-1.521, -1.482, 9.055], [-4.556, -7.297, 9.045], [-3.043, -1.487, 10.093], [-6.076, -1.486, 10.095], [-6.079, -7.254, 10.078], [-3.036, -7.256, 10.086], [-7.598, -10.171, 10.716], [-4.551, -10.174, 10.688], [-4.558, -4.365, 10.739], [-1.52, -4.362, 10.737], [-6.082, -11.439, 10.996], [-3.032, -11.441, 10.997], [-6.075, -5.633, 11.017], [-3.037, -5.631, 11.019], [-6.072, -8.899, 11.027], [-3.04, -3.107, 11.042], [-3.039, -8.903, 11.024], [-6.08, -3.109, 11.039], [-4.706, -8.122, 13.487], [-4.666, -11.46, 13.634], [-1.64, -2.932, 14.632], [-7.73, -7.417, 14.592], [-6.22, -9.754, 15.402], [-3.16, -9.738, 15.426], [-4.68, -0.73, 15.213], [-4.684, -4.443, 15.293], [-4.691, -7.561, 16.753], [-1.649, -0.116, 16.954], [-6.182, -2.656, 17.104], [-3.185, -2.65, 17.099], [-1.649, -5.359, 17.206], [-7.719, -9.192, 17.731], [-4.688, -0.692, 18.825], [-4.686, -4.633, 18.784], [-3.179, -7.282, 19.238], [-6.189, -7.279, 19.24], [-4.683, -9.945, 19.688], [-1.65, -2.326, 19.627], [-1.649, -5.412, 20.802], [-7.723, -9.242, 21.218], [-3.156, -0.324, 21.35], [-6.215, -0.322, 21.352], [-4.686, -2.871, 21.602], [-4.692, -7.025, 21.744]]}, "structure_relaxed_in_r2scan": {"lattice_angstrom": [[-6.077, 0.0, 0.0], [-3.038, -11.616, 0.0], [2.108, -4.285, 39.157]], "species": ["Pb", "Pb", "Pd", "Pd", "Pb", "Pb", "Pb", "Pb", "Pb", "O", "O", "O", "O", "O", "O", "O", "O", "Ga", "Ga", "Ga", "Ga", "Ga", "Ga", "Ga", "Ga", "O", "O", "O", "O", "O", "O", "O", "O", "Ga", "Ga", "Ga", "Ga", "Ga", "Ga", "Ga", "Ga", "O", "O", "O", "O", "O", "O", "O", "O", "O", "O", "O", "O", "O", "O", "O", "O", "Ga", "Ga", "Ga", "Ga", "Ga", "Ga", "Ga", "Ga", "O", "O", "O", "O", "O", "O", "O", "O", "Ga", "Ga", "Ga", "Ga", "Ga", "Ga", "Ga", "Ga", "O", "O", "O", "O", "O", "O", "O", "O", "O", "O", "O", "O", "O", "O", "O", "O", "Ga", "Ga", "Ga", "Ga", "Ga", "Ga", "Ga", "Ga", "O", "O", "O", "O", "O", "O", "O", "O", "Ga", "Ga", "Ga", "Ga", "Ga", "Ga", "Ga", "Ga", "O", "O", "O", "O", "O", "O", "O", "O", "O", "O", "O", "O", "O", "O", "O", "O", "Ga", "Ga", "Ga", "Ga", "Ga", "Ga", "Ga", "Ga", "O", "O", "O", "O", "O", "O", "O", "O", "Ga", "Ga", "Ga", "Ga", "Ga", "Ga", "Ga", "Ga", "O", "O", "O", "O", "O", "O", "O", "O", "Pb", "Pb", "Pb", "Pb", "Pd", "Pd", "Pb", "Pb", "Pb", "Pb", "Pd", "Pd", "Pb", "Pb", "Pb", "Pb", "Pd", "Pd", "Pb", "Pb", "Pb", "Pb", "Pd", "Pd", "Pb", "Pb"], "cartesian_positions_angstrom": [[-6.833, -5.895, -16.083], [-6.81, -9.394, -15.735], [-2.202, -0.558, -16.153], [-5.247, -0.52, -16.153], [-3.829, -7.425, -15.375], [-3.72, -2.984, -15.34], [-3.8, -10.45, -14.186], [-6.778, -2.041, -14.135], [-6.798, -11.901, -13.642], [-4.565, -9.931, -10.973], [-7.604, -9.931, -10.962], [-1.528, -4.125, -10.976], [-4.562, -4.124, -10.978], [-1.535, -1.605, -10.938], [-4.569, -1.605, -10.929], [-4.562, -7.417, -10.958], [-7.599, -7.416, -10.959], [-6.086, -2.879, -10.716], [-3.047, -2.88, -10.708], [-3.043, -8.667, -10.707], [-6.083, -8.669, -10.708], [-4.561, -5.765, -10.087], [-1.523, -5.766, -10.085], [-7.606, -11.567, -10.054], [-4.569, -11.57, -10.07], [-6.08, -5.752, -9.025], [-3.042, -5.753, -9.025], [-3.052, -11.553, -9.008], [-6.083, -11.552, -9.006], [-6.084, -2.895, -8.818], [-3.045, -2.895, -8.814], [-3.043, -8.699, -8.814], [-6.08, -8.699, -8.814], [-1.525, -2.859, -7.796], [-4.566, -2.859, -7.797], [-7.6, -8.666, -7.793], [-4.562, -8.666, -7.792], [-6.08, -5.849, -7.062], [-3.042, -5.849, -7.063], [-6.083, -0.044, -7.053], [-3.043, -0.044, -7.052], [-7.599, -7.048, -6.956], [-4.561, -7.048, -6.955], [-4.564, -1.242, -6.953], [-1.525, -1.244, -6.95], [-4.561, -4.464, -6.868], [-1.522, -4.464, -6.868], [-7.6, -10.271, -6.864], [-4.561, -10.271, -6.863], [-3.04, -11.453, -5.038], [-6.079, -11.453, -5.039], [-6.078, -5.645, -5.04], [-3.04, -5.645, -5.041], [-3.038, -8.846, -4.931], [-6.076, -8.846, -4.931], [-6.076, -3.038, -4.931], [-3.038, -3.038, -4.931], [-7.596, -10.055, -4.864], [-4.557, -10.055, -4.864], [-4.557, -4.247, -4.864], [-1.519, -4.247, -4.864], [-6.076, -1.428, -4.054], [-3.038, -1.428, -4.054], [-6.076, -7.236, -4.054], [-3.038, -7.236, -4.054], [-4.557, -1.385, -3.02], [-1.519, -1.385, -3.02], [-4.557, -7.193, -3.02], [-7.596, -7.193, -3.02], [-7.596, -10.19, -2.931], [-4.557, -10.19, -2.931], [-4.557, -4.382, -2.931], [-1.519, -4.382, -2.931], [-6.076, -10.147, -1.897], [-3.038, -10.147, -1.897], [-3.038, -4.339, -1.897], [-6.076, -4.339, -1.897], [-4.557, -1.52, -1.087], [-1.519, -1.52, -1.087], [-4.557, -7.328, -1.087], [-7.596, -7.328, -1.087], [-3.038, -2.729, -1.02], [-6.076, -2.729, -1.02], [-3.038, -8.537, -1.02], [-6.076, -8.537, -1.02], [-3.038, -0.118, -0.913], [-6.076, -0.118, -0.913], [-3.038, -5.926, -0.913], [-6.076, -5.926, -0.913], [-4.557, -1.303, 0.913], [-1.519, -1.303, 0.913], [-4.557, -7.111, 0.913], [-7.596, -7.111, 0.913], [-7.596, -10.308, 1.02], [-4.557, -10.308, 1.02], [-4.557, -4.5, 1.02], [-1.519, -4.5, 1.02], [-6.076, -11.517, 1.087], [-3.038, -11.517, 1.087], [-3.038, -5.709, 1.087], [-6.076, -5.709, 1.087], [-4.557, -2.89, 1.897], [-1.519, -2.89, 1.897], [-4.557, -8.698, 1.897], [-7.596, -8.698, 1.897], [-3.038, -2.847, 2.931], [-6.076, -2.847, 2.931], [-3.038, -8.655, 2.931], [-6.076, -8.655, 2.931], [-3.038, -0.036, 3.02], [-6.076, -0.036, 3.02], [-3.038, -5.844, 3.02], [-6.076, -5.844, 3.02], [-4.557, -11.61, 4.054], [-7.596, -11.61, 4.054], [-1.519, -5.802, 4.054], [-4.557, -5.802, 4.054], [-3.038, -2.982, 4.864], [-6.076, -2.982, 4.864], [-3.038, -8.79, 4.864], [-6.076, -8.79, 4.864], [-1.519, -4.192, 4.931], [-4.557, -4.192, 4.931], [-7.596, -10.0, 4.931], [-4.557, -10.0, 4.931], [-1.52, -1.586, 5.036], [-4.558, -1.585, 5.038], [-7.596, -7.393, 5.037], [-4.558, -7.393, 5.035], [-6.075, -8.573, 6.863], [-6.078, -2.769, 6.864], [-3.039, -2.769, 6.864], [-3.043, -8.573, 6.863], [-6.078, -5.986, 6.948], [-3.041, -5.985, 6.947], [-3.037, -0.182, 6.952], [-6.081, -0.183, 6.951], [-7.598, -7.185, 7.051], [-4.559, -1.378, 7.054], [-4.559, -7.185, 7.053], [-1.521, -1.383, 7.057], [-6.071, -10.18, 7.792], [-3.048, -10.18, 7.791], [-6.078, -4.372, 7.797], [-3.04, -4.372, 7.797], [-7.598, -10.147, 8.794], [-4.559, -4.345, 8.819], [-4.559, -10.149, 8.824], [-1.521, -4.34, 8.819], [-4.559, -1.501, 9.005], [-7.6, -7.276, 9.004], [-1.521, -1.492, 9.015], [-4.559, -7.283, 9.011], [-3.044, -1.485, 10.068], [-6.074, -1.487, 10.067], [-6.083, -7.265, 10.06], [-3.038, -7.268, 10.066], [-7.6, -10.178, 10.682], [-4.558, -10.183, 10.729], [-4.56, -4.368, 10.716], [-1.521, -4.367, 10.716], [-6.098, -11.445, 10.926], [-3.021, -11.447, 10.924], [-6.08, -5.628, 10.958], [-3.04, -5.627, 10.958], [-6.099, -8.913, 10.943], [-3.042, -3.113, 10.982], [-3.025, -8.913, 10.949], [-6.078, -3.113, 10.983], [-4.692, -8.265, 13.57], [-4.541, -11.389, 13.734], [-1.709, -2.764, 14.738], [-7.706, -7.481, 14.768], [-6.179, -9.777, 15.592], [-3.124, -9.716, 15.636], [-4.657, -0.703, 15.188], [-4.7, -4.426, 15.406], [-4.664, -7.451, 16.736], [-1.645, -0.143, 17.03], [-6.23, -2.658, 17.132], [-3.238, -2.654, 17.192], [-1.584, -5.345, 17.231], [-7.685, -9.126, 17.907], [-4.684, -0.651, 18.746], [-4.675, -4.567, 18.894], [-3.191, -7.17, 19.256], [-6.096, -7.179, 19.231], [-4.706, -9.895, 19.662], [-1.673, -2.355, 19.719], [-1.604, -5.376, 20.72], [-7.74, -9.355, 21.28], [-3.161, -0.345, 21.326], [-6.243, -0.356, 21.29], [-4.687, -2.811, 21.613], [-4.659, -7.082, 21.822]]}}, {"contact_face": "(310)", "contact_strains_percent": [6.0, 2.9], "area_angstrom2": 70.6, "formula": "Ga64O96Pb25Pd10", "electron_barrier_eV": 0.23, "hole_barrier_eV": 3.95, "interface_energy_J_per_m2": 0.92, "rough_electron_barriers_at_the_semiconductors_upper_and_lower_faces_from_the_field_in_its_middle_eV": [0.29, 0.17], "k_mesh": [4, 2, 1], "largest_force_eV_per_angstrom": 0.099, "relaxation_settled": true, "thickest_mixed_layer_angstrom": 0.0, "contact_atoms": 35, "contact_atoms_over_3.6_angstrom_from_the_semiconductors": 30, "structure_from_the_learned_potential": {"lattice_angstrom": [[-6.077, 0.0, 0.0], [-3.038, -11.616, 0.0], [-0.875, 4.058, 39.18]], "species": ["Pb", "Pb", "Pd", "Pd", "Pb", "Pb", "Pb", "Pb", "Pb", "O", "O", "O", "O", "O", "O", "O", "O", "Ga", "Ga", "Ga", "Ga", "Ga", "Ga", "Ga", "Ga", "O", "O", "O", "O", "O", "O", "O", "O", "Ga", "Ga", "Ga", "Ga", "Ga", "Ga", "Ga", "Ga", "O", "O", "O", "O", "O", "O", "O", "O", "O", "O", "O", "O", "O", "O", "O", "O", "Ga", "Ga", "Ga", "Ga", "Ga", "Ga", "Ga", "Ga", "O", "O", "O", "O", "O", "O", "O", "O", "Ga", "Ga", "Ga", "Ga", "Ga", "Ga", "Ga", "Ga", "O", "O", "O", "O", "O", "O", "O", "O", "O", "O", "O", "O", "O", "O", "O", "O", "Ga", "Ga", "Ga", "Ga", "Ga", "Ga", "Ga", "Ga", "O", "O", "O", "O", "O", "O", "O", "O", "Ga", "Ga", "Ga", "Ga", "Ga", "Ga", "Ga", "Ga", "O", "O", "O", "O", "O", "O", "O", "O", "O", "O", "O", "O", "O", "O", "O", "O", "Ga", "Ga", "Ga", "Ga", "Ga", "Ga", "Ga", "Ga", "O", "O", "O", "O", "O", "O", "O", "O", "Ga", "Ga", "Ga", "Ga", "Ga", "Ga", "Ga", "Ga", "O", "O", "O", "O", "O", "O", "O", "O", "Pb", "Pb", "Pb", "Pb", "Pd", "Pd", "Pb", "Pb", "Pb", "Pb", "Pd", "Pd", "Pb", "Pb", "Pb", "Pb", "Pd", "Pd", "Pb", "Pb", "Pb", "Pb", "Pd", "Pd", "Pb", "Pb"], "cartesian_positions_angstrom": [[-6.833, -5.698, -15.957], [-6.841, -2.091, -15.926], [-5.328, -10.92, -15.956], [-8.358, -10.935, -15.951], [-3.795, -4.17, -15.288], [-3.806, -8.479, -15.209], [-3.822, -1.1, -14.087], [-6.88, -9.364, -14.003], [-3.848, -11.415, -13.488], [-7.596, -9.939, -11.052], [-4.55, -9.95, -11.036], [-1.517, -4.115, -11.014], [-4.556, -4.118, -11.024], [-4.561, -1.595, -11.02], [-1.523, -1.59, -10.995], [-7.596, -7.412, -10.995], [-4.554, -7.417, -10.996], [-6.074, -8.652, -10.715], [-3.037, -8.652, -10.712], [-3.039, -2.88, -10.714], [-6.078, -2.877, -10.714], [-4.555, -5.757, -10.102], [-1.517, -5.756, -10.099], [-4.56, -11.574, -10.051], [-7.597, -11.571, -10.094], [-6.074, -5.748, -9.058], [-3.037, -5.747, -9.056], [-6.088, -11.551, -9.038], [-3.029, -11.551, -9.038], [-6.074, -8.718, -8.84], [-3.037, -8.718, -8.839], [-3.04, -2.886, -8.837], [-6.076, -2.888, -8.837], [-7.593, -8.672, -7.798], [-4.555, -8.67, -7.796], [-1.52, -2.861, -7.799], [-4.558, -2.859, -7.796], [-6.075, -5.846, -7.067], [-3.037, -5.846, -7.067], [-3.041, -0.041, -7.052], [0.001, -0.041, -7.052], [-4.556, -7.045, -6.991], [-7.594, -7.045, -6.994], [-1.519, -1.237, -6.987], [-4.558, -1.24, -6.974], [-7.595, -10.272, -6.882], [-4.557, -4.464, -6.889], [-4.557, -10.273, -6.885], [-1.518, -4.464, -6.89], [-3.039, -11.459, -5.06], [-6.076, -11.459, -5.06], [-6.076, -5.652, -5.064], [-3.037, -5.652, -5.064], [-3.038, -8.846, -4.931], [-6.076, -8.846, -4.931], [-6.076, -3.038, -4.931], [-3.038, -3.038, -4.931], [-7.596, -10.055, -4.864], [-4.557, -10.055, -4.864], [-4.557, -4.247, -4.864], [-1.519, -4.247, -4.864], [-6.076, -1.428, -4.054], [-3.038, -1.428, -4.054], [-6.076, -7.236, -4.054], [-3.038, -7.236, -4.054], [-4.557, -1.385, -3.02], [-1.519, -1.385, -3.02], [-4.557, -7.193, -3.02], [-7.596, -7.193, -3.02], [-7.596, -10.19, -2.931], [-4.557, -10.19, -2.931], [-4.557, -4.382, -2.931], [-1.519, -4.382, -2.931], [-6.076, -10.147, -1.897], [-3.038, -10.147, -1.897], [-3.038, -4.339, -1.897], [-6.076, -4.339, -1.897], [-4.557, -1.52, -1.087], [-1.519, -1.52, -1.087], [-4.557, -7.328, -1.087], [-7.596, -7.328, -1.087], [-3.038, -2.729, -1.02], [-6.076, -2.729, -1.02], [-3.038, -8.537, -1.02], [-6.076, -8.537, -1.02], [-3.038, -0.118, -0.913], [-6.076, -0.118, -0.913], [-3.038, -5.926, -0.913], [-6.076, -5.926, -0.913], [-4.557, -1.303, 0.913], [-1.519, -1.303, 0.913], [-4.557, -7.111, 0.913], [-7.596, -7.111, 0.913], [-7.596, -10.308, 1.02], [-4.557, -10.308, 1.02], [-4.557, -4.5, 1.02], [-1.519, -4.5, 1.02], [-6.076, -11.517, 1.087], [-3.038, -11.517, 1.087], [-3.038, -5.709, 1.087], [-6.076, -5.709, 1.087], [-4.557, -2.89, 1.897], [-1.519, -2.89, 1.897], [-4.557, -8.698, 1.897], [-7.596, -8.698, 1.897], [-3.038, -2.847, 2.931], [-6.076, -2.847, 2.931], [-3.038, -8.655, 2.931], [-6.076, -8.655, 2.931], [-3.038, -0.036, 3.02], [-6.076, -0.036, 3.02], [-3.038, -5.844, 3.02], [-6.076, -5.844, 3.02], [-4.557, -11.61, 4.054], [-7.596, -11.61, 4.054], [-1.519, -5.802, 4.054], [-4.557, -5.802, 4.054], [-3.038, -2.982, 4.864], [-6.076, -2.982, 4.864], [-3.038, -8.79, 4.864], [-6.076, -8.79, 4.864], [-1.519, -4.192, 4.931], [-4.557, -4.192, 4.931], [-7.596, -10.0, 4.931], [-4.557, -10.0, 4.931], [-1.519, -1.578, 5.062], [-4.557, -1.578, 5.06], [-7.595, -7.386, 5.064], [-4.557, -7.387, 5.064], [-3.038, -2.764, 6.884], [-6.075, -2.764, 6.884], [-6.078, -8.577, 6.889], [-3.036, -8.577, 6.889], [-3.04, -0.183, 6.985], [-6.077, -0.183, 6.984], [-3.04, -5.997, 6.988], [-6.075, -5.996, 6.988], [-4.559, -1.38, 7.057], [-1.52, -1.38, 7.058], [-4.558, -7.194, 7.064], [-7.596, -7.192, 7.064], [-6.077, -10.178, 7.801], [-3.035, -10.178, 7.801], [-3.038, -4.369, 7.791], [-6.07, -4.368, 7.791], [-7.595, -10.154, 8.847], [-4.556, -10.153, 8.839], [-4.554, -4.328, 8.834], [-1.516, -4.332, 8.822], [-4.56, -1.475, 9.046], [-1.52, -1.479, 9.046], [-4.557, -7.306, 9.05], [-7.595, -7.296, 9.052], [-3.041, -1.464, 10.084], [-6.077, -1.465, 10.089], [-3.039, -7.277, 10.094], [-6.075, -7.279, 10.095], [-7.598, -10.161, 10.728], [-4.556, -4.369, 10.713], [-4.557, -10.141, 10.713], [-1.513, -4.395, 10.694], [-3.04, -5.626, 10.987], [-6.066, -5.63, 10.988], [-3.042, -11.441, 11.026], [-6.075, -11.444, 11.026], [-3.037, -8.912, 11.027], [-6.08, -8.915, 11.028], [-3.036, -3.096, 11.025], [-6.078, -3.101, 11.02], [-1.626, -0.308, 13.622], [-1.659, -3.549, 13.677], [-4.682, -4.297, 14.706], [-4.671, -8.838, 14.687], [-6.173, -1.958, 15.538], [-3.183, -1.942, 15.522], [-7.712, -10.98, 15.232], [-7.713, -7.288, 15.356], [-1.638, -4.173, 16.868], [-4.678, -11.578, 16.982], [-3.123, -9.072, 17.172], [-6.219, -9.063, 17.169], [-4.672, -6.383, 17.278], [-4.67, -2.565, 17.838], [-7.711, -11.048, 18.884], [-7.711, -7.11, 18.867], [-6.196, -4.491, 19.335], [-3.139, -4.491, 19.341], [-1.632, -1.775, 19.75], [-4.676, -9.431, 19.695], [-4.673, -6.363, 20.89], [-4.669, -2.488, 21.298], [-6.181, -11.406, 21.418], [-3.161, -11.401, 21.422], [-7.714, -8.859, 21.678], [-1.638, -4.71, 21.834]]}, "structure_relaxed_in_r2scan": {"lattice_angstrom": [[-6.077, 0.0, 0.0], [-3.038, -11.616, 0.0], [-0.921, 4.066, 39.25]], "species": ["Pb", "Pb", "Pd", "Pd", "Pb", "Pb", "Pb", "Pb", "Pb", "O", "O", "O", "O", "O", "O", "O", "O", "Ga", "Ga", "Ga", "Ga", "Ga", "Ga", "Ga", "Ga", "O", "O", "O", "O", "O", "O", "O", "O", "Ga", "Ga", "Ga", "Ga", "Ga", "Ga", "Ga", "Ga", "O", "O", "O", "O", "O", "O", "O", "O", "O", "O", "O", "O", "O", "O", "O", "O", "Ga", "Ga", "Ga", "Ga", "Ga", "Ga", "Ga", "Ga", "O", "O", "O", "O", "O", "O", "O", "O", "Ga", "Ga", "Ga", "Ga", "Ga", "Ga", "Ga", "Ga", "O", "O", "O", "O", "O", "O", "O", "O", "O", "O", "O", "O", "O", "O", "O", "O", "Ga", "Ga", "Ga", "Ga", "Ga", "Ga", "Ga", "Ga", "O", "O", "O", "O", "O", "O", "O", "O", "Ga", "Ga", "Ga", "Ga", "Ga", "Ga", "Ga", "Ga", "O", "O", "O", "O", "O", "O", "O", "O", "O", "O", "O", "O", "O", "O", "O", "O", "Ga", "Ga", "Ga", "Ga", "Ga", "Ga", "Ga", "Ga", "O", "O", "O", "O", "O", "O", "O", "O", "Ga", "Ga", "Ga", "Ga", "Ga", "Ga", "Ga", "Ga", "O", "O", "O", "O", "O", "O", "O", "O", "Pb", "Pb", "Pb", "Pb", "Pd", "Pd", "Pb", "Pb", "Pb", "Pb", "Pd", "Pd", "Pb", "Pb", "Pb", "Pb", "Pd", "Pd", "Pb", "Pb", "Pb", "Pb", "Pd", "Pd", "Pb", "Pb"], "cartesian_positions_angstrom": [[-6.776, -5.646, -16.097], [-6.781, -2.143, -15.715], [-5.273, -10.972, -16.154], [-8.309, -11.024, -16.154], [-3.699, -4.11, -15.389], [-3.768, -8.545, -15.367], [-3.729, -1.084, -14.205], [-6.837, -9.482, -14.149], [-3.779, -11.231, -13.64], [-7.61, -9.929, -10.961], [-4.57, -9.93, -10.95], [-1.523, -4.119, -10.98], [-4.563, -4.118, -10.981], [-4.566, -1.604, -10.953], [-1.528, -1.605, -10.941], [-7.604, -7.41, -10.953], [-4.562, -7.41, -10.956], [-6.085, -8.661, -10.711], [-3.047, -8.66, -10.706], [-3.044, -2.873, -10.71], [-6.083, -2.872, -10.709], [-4.562, -5.758, -10.086], [-1.524, -5.758, -10.084], [-4.568, -11.575, -10.054], [-7.607, -11.571, -10.071], [-6.08, -5.745, -9.025], [-3.043, -5.745, -9.024], [-6.091, -11.56, -9.009], [-3.045, -11.561, -9.007], [-6.084, -8.697, -8.816], [-3.045, -8.697, -8.813], [-3.044, -2.891, -8.816], [-6.082, -2.891, -8.815], [-7.602, -8.666, -7.794], [-4.565, -8.666, -7.795], [-1.525, -2.857, -7.795], [-4.562, -2.857, -7.794], [-6.08, -5.848, -7.063], [-3.042, -5.849, -7.062], [-3.045, -0.044, -7.052], [-0.005, -0.044, -7.052], [-4.562, -7.046, -6.958], [-7.6, -7.046, -6.958], [-1.525, -1.242, -6.951], [-4.563, -1.243, -6.947], [-7.6, -10.272, -6.864], [-4.56, -4.463, -6.868], [-4.562, -10.271, -6.865], [-1.522, -4.463, -6.868], [-3.041, -11.453, -5.039], [-6.079, -11.453, -5.038], [-6.078, -5.645, -5.041], [-3.04, -5.645, -5.041], [-3.038, -8.846, -4.931], [-6.076, -8.846, -4.931], [-6.076, -3.038, -4.931], [-3.038, -3.038, -4.931], [-7.596, -10.055, -4.864], [-4.557, -10.055, -4.864], [-4.557, -4.247, -4.864], [-1.519, -4.247, -4.864], [-6.076, -1.428, -4.054], [-3.038, -1.428, -4.054], [-6.076, -7.236, -4.054], [-3.038, -7.236, -4.054], [-4.557, -1.385, -3.02], [-1.519, -1.385, -3.02], [-4.557, -7.193, -3.02], [-7.596, -7.193, -3.02], [-7.596, -10.19, -2.931], [-4.557, -10.19, -2.931], [-4.557, -4.382, -2.931], [-1.519, -4.382, -2.931], [-6.076, -10.147, -1.897], [-3.038, -10.147, -1.897], [-3.038, -4.339, -1.897], [-6.076, -4.339, -1.897], [-4.557, -1.52, -1.087], [-1.519, -1.52, -1.087], [-4.557, -7.328, -1.087], [-7.596, -7.328, -1.087], [-3.038, -2.729, -1.02], [-6.076, -2.729, -1.02], [-3.038, -8.537, -1.02], [-6.076, -8.537, -1.02], [-3.038, -0.118, -0.913], [-6.076, -0.118, -0.913], [-3.038, -5.926, -0.913], [-6.076, -5.926, -0.913], [-4.557, -1.303, 0.913], [-1.519, -1.303, 0.913], [-4.557, -7.111, 0.913], [-7.596, -7.111, 0.913], [-7.596, -10.308, 1.02], [-4.557, -10.308, 1.02], [-4.557, -4.5, 1.02], [-1.519, -4.5, 1.02], [-6.076, -11.517, 1.087], [-3.038, -11.517, 1.087], [-3.038, -5.709, 1.087], [-6.076, -5.709, 1.087], [-4.557, -2.89, 1.897], [-1.519, -2.89, 1.897], [-4.557, -8.698, 1.897], [-7.596, -8.698, 1.897], [-3.038, -2.847, 2.931], [-6.076, -2.847, 2.931], [-3.038, -8.655, 2.931], [-6.076, -8.655, 2.931], [-3.038, -0.036, 3.02], [-6.076, -0.036, 3.02], [-3.038, -5.844, 3.02], [-6.076, -5.844, 3.02], [-4.557, -11.61, 4.054], [-7.596, -11.61, 4.054], [-1.519, -5.802, 4.054], [-4.557, -5.802, 4.054], [-3.038, -2.982, 4.864], [-6.076, -2.982, 4.864], [-3.038, -8.79, 4.864], [-6.076, -8.79, 4.864], [-1.519, -4.192, 4.931], [-4.557, -4.192, 4.931], [-7.596, -10.0, 4.931], [-4.557, -10.0, 4.931], [-1.52, -1.585, 5.034], [-4.558, -1.585, 5.035], [-7.596, -7.393, 5.038], [-4.557, -7.392, 5.038], [-3.037, -2.764, 6.862], [-6.079, -2.764, 6.861], [-6.077, -8.572, 6.864], [-3.039, -8.572, 6.864], [-3.039, -0.175, 6.943], [-6.078, -0.174, 6.941], [-3.037, -5.988, 6.954], [-6.078, -5.988, 6.953], [-4.559, -1.374, 7.047], [-1.52, -1.375, 7.05], [-4.558, -7.184, 7.059], [-7.596, -7.187, 7.06], [-6.077, -10.178, 7.792], [-3.039, -10.178, 7.792], [-3.036, -4.369, 7.794], [-6.08, -4.369, 7.793], [-7.597, -10.143, 8.813], [-4.558, -10.145, 8.814], [-4.558, -4.338, 8.805], [-1.519, -4.337, 8.819], [-4.561, -1.465, 8.995], [-1.519, -1.469, 9.004], [-4.558, -7.295, 9.017], [-7.595, -7.29, 9.02], [-3.043, -1.461, 10.051], [-6.075, -1.459, 10.059], [-3.039, -7.272, 10.078], [-6.075, -7.274, 10.079], [-7.598, -10.161, 10.707], [-4.559, -4.364, 10.699], [-4.556, -10.152, 10.707], [-1.518, -4.378, 10.718], [-3.046, -5.622, 10.943], [-6.068, -5.625, 10.945], [-3.038, -11.429, 10.945], [-6.081, -11.431, 10.94], [-3.036, -8.91, 10.977], [-6.079, -8.913, 10.979], [-3.053, -3.096, 10.942], [-6.065, -3.097, 10.947], [-1.709, -0.291, 13.759], [-1.601, -3.364, 13.694], [-4.661, -4.242, 14.847], [-4.62, -8.928, 14.87], [-6.179, -1.924, 15.684], [-3.173, -1.963, 15.676], [-7.713, -11.013, 15.199], [-7.693, -7.322, 15.511], [-1.644, -4.276, 16.812], [-4.659, -11.562, 17.082], [-3.065, -9.075, 17.309], [-6.182, -9.069, 17.267], [-4.71, -6.374, 17.321], [-4.669, -2.619, 17.958], [-7.697, -11.1, 18.822], [-7.711, -7.155, 19.01], [-6.272, -4.551, 19.314], [-3.107, -4.562, 19.346], [-1.611, -1.825, 19.726], [-4.64, -9.397, 19.802], [-4.689, -6.37, 20.807], [-4.667, -2.379, 21.346], [-6.154, -11.39, 21.38], [-3.174, -11.391, 21.414], [-7.696, -8.94, 21.702], [-1.647, -4.677, 21.904]]}}, {"contact_face": "(101)", "contact_strains_percent": [6.8, 4.8], "area_angstrom2": 70.6, "formula": "Ga64O96Pb26Pd13", "electron_barrier_eV": 0.19, "hole_barrier_eV": 4.0, "interface_energy_J_per_m2": 1.02, "k_mesh": [4, 2, 1], "largest_force_eV_per_angstrom": 0.098, "relaxation_settled": true, "thickest_mixed_layer_angstrom": 0.0, "contact_atoms": 39, "contact_atoms_over_3.6_angstrom_from_the_semiconductors": 30, "structure_from_the_learned_potential": {"lattice_angstrom": [[-6.077, 0.0, 0.0], [-3.038, -11.616, 0.0], [-1.812, -0.549, 39.235]], "species": ["Pb", "Pb", "Pd", "Pd", "Pb", "Pb", "Pd", "Pd", "Pb", "Pb", "Pb", "Pb", "Pb", "O", "O", "O", "O", "O", "O", "O", "O", "Ga", "Ga", "Ga", "Ga", "Ga", "Ga", "Ga", "Ga", "O", "O", "O", "O", "O", "O", "O", "O", "Ga", "Ga", "Ga", "Ga", "Ga", "Ga", "Ga", "Ga", "O", "O", "O", "O", "O", "O", "O", "O", "O", "O", "O", "O", "O", "O", "O", "O", "Ga", "Ga", "Ga", "Ga", "Ga", "Ga", "Ga", "Ga", "O", "O", "O", "O", "O", "O", "O", "O", "Ga", "Ga", "Ga", "Ga", "Ga", "Ga", "Ga", "Ga", "O", "O", "O", "O", "O", "O", "O", "O", "O", "O", "O", "O", "O", "O", "O", "O", "Ga", "Ga", "Ga", "Ga", "Ga", "Ga", "Ga", "Ga", "O", "O", "O", "O", "O", "O", "O", "O", "Ga", "Ga", "Ga", "Ga", "Ga", "Ga", "Ga", "Ga", "O", "O", "O", "O", "O", "O", "O", "O", "O", "O", "O", "O", "O", "O", "O", "O", "Ga", "Ga", "Ga", "Ga", "Ga", "Ga", "Ga", "Ga", "O", "O", "O", "O", "O", "O", "O", "O", "Ga", "Ga", "Ga", "Ga", "Ga", "Ga", "Ga", "Ga", "O", "O", "O", "O", "O", "O", "O", "O", "Pb", "Pb", "Pb", "Pb", "Pb", "Pd", "Pd", "Pd", "Pb", "Pb", "Pd", "Pd", "Pb", "Pb", "Pb", "Pb", "Pd", "Pd", "Pb", "Pb", "Pb", "Pb", "Pd", "Pd", "Pb", "Pb"], "cartesian_positions_angstrom": [[-4.884, -0.769, -16.831], [-6.412, -6.976, -16.734], [-3.438, -6.391, -16.341], [-1.876, -0.278, -16.168], [-3.373, -9.328, -15.858], [-1.923, -4.124, -15.783], [-5.908, -2.524, -15.072], [-5.166, -7.661, -14.37], [-6.452, -10.116, -14.243], [-3.269, -1.813, -14.061], [-4.95, -4.929, -14.051], [-1.957, -7.002, -13.782], [-0.334, -0.189, -13.622], [-4.561, -4.141, -11.055], [-1.517, -4.129, -11.036], [-7.594, -9.932, -11.041], [-4.558, -9.948, -11.023], [-1.512, -1.592, -11.012], [-4.553, -7.414, -11.015], [-4.56, -1.603, -11.005], [-7.604, -7.4, -10.994], [-6.07, -8.675, -10.73], [-3.035, -2.874, -10.733], [-6.079, -2.874, -10.728], [-3.05, -8.689, -10.714], [-4.557, -5.772, -10.094], [-7.593, -11.568, -10.093], [-4.556, -11.574, -10.067], [-1.519, -5.749, -10.075], [-6.081, -11.557, -9.046], [-3.043, -5.744, -9.05], [-6.071, -5.746, -9.051], [-3.029, -11.553, -9.045], [-6.077, -8.703, -8.85], [-3.037, -2.9, -8.854], [-6.075, -2.901, -8.851], [-3.039, -8.706, -8.841], [-7.594, -8.67, -7.802], [-4.556, -2.863, -7.807], [-4.561, -8.67, -7.8], [-1.518, -2.863, -7.806], [-3.039, -0.041, -7.056], [0.002, -0.041, -7.056], [-3.04, -5.847, -7.058], [-6.076, -5.846, -7.058], [-7.595, -7.044, -6.997], [-1.518, -1.239, -6.998], [-4.556, -1.241, -6.992], [-4.557, -7.046, -6.993], [-1.518, -4.464, -6.893], [-7.594, -10.272, -6.89], [-4.558, -10.273, -6.891], [-4.557, -4.463, -6.892], [-3.038, -11.46, -5.066], [-6.075, -11.461, -5.066], [-6.077, -5.652, -5.066], [-3.037, -5.652, -5.067], [-3.038, -8.846, -4.931], [-6.076, -8.846, -4.931], [-6.076, -3.038, -4.931], [-3.038, -3.038, -4.931], [-7.596, -10.055, -4.864], [-4.557, -10.055, -4.864], [-4.557, -4.247, -4.864], [-1.519, -4.247, -4.864], [-6.076, -1.428, -4.054], [-3.038, -1.428, -4.054], [-6.076, -7.236, -4.054], [-3.038, -7.236, -4.054], [-4.557, -1.385, -3.02], [-1.519, -1.385, -3.02], [-4.557, -7.193, -3.02], [-7.596, -7.193, -3.02], [-7.596, -10.19, -2.931], [-4.557, -10.19, -2.931], [-4.557, -4.382, -2.931], [-1.519, -4.382, -2.931], [-6.076, -10.147, -1.897], [-3.038, -10.147, -1.897], [-3.038, -4.339, -1.897], [-6.076, -4.339, -1.897], [-4.557, -1.52, -1.087], [-1.519, -1.52, -1.087], [-4.557, -7.328, -1.087], [-7.596, -7.328, -1.087], [-3.038, -2.729, -1.02], [-6.076, -2.729, -1.02], [-3.038, -8.537, -1.02], [-6.076, -8.537, -1.02], [-3.038, -0.118, -0.913], [-6.076, -0.118, -0.913], [-3.038, -5.926, -0.913], [-6.076, -5.926, -0.913], [-4.557, -1.303, 0.913], [-1.519, -1.303, 0.913], [-4.557, -7.111, 0.913], [-7.596, -7.111, 0.913], [-7.596, -10.308, 1.02], [-4.557, -10.308, 1.02], [-4.557, -4.5, 1.02], [-1.519, -4.5, 1.02], [-6.076, -11.517, 1.087], [-3.038, -11.517, 1.087], [-3.038, -5.709, 1.087], [-6.076, -5.709, 1.087], [-4.557, -2.89, 1.897], [-1.519, -2.89, 1.897], [-4.557, -8.698, 1.897], [-7.596, -8.698, 1.897], [-3.038, -2.847, 2.931], [-6.076, -2.847, 2.931], [-3.038, -8.655, 2.931], [-6.076, -8.655, 2.931], [-3.038, -0.036, 3.02], [-6.076, -0.036, 3.02], [-3.038, -5.844, 3.02], [-6.076, -5.844, 3.02], [-4.557, -11.61, 4.054], [-7.596, -11.61, 4.054], [-1.519, -5.802, 4.054], [-4.557, -5.802, 4.054], [-3.038, -2.982, 4.864], [-6.076, -2.982, 4.864], [-3.038, -8.79, 4.864], [-6.076, -8.79, 4.864], [-1.519, -4.192, 4.931], [-4.557, -4.192, 4.931], [-7.596, -10.0, 4.931], [-4.557, -10.0, 4.931], [-1.52, -1.578, 5.065], [-4.557, -1.578, 5.065], [-7.596, -7.385, 5.068], [-4.556, -7.385, 5.068], [-6.078, -2.765, 6.89], [-3.039, -2.765, 6.896], [-6.075, -8.573, 6.892], [-3.037, -8.573, 6.894], [-6.08, -0.181, 6.987], [-3.04, -0.185, 6.994], [-6.077, -5.99, 6.996], [-3.038, -5.993, 7.001], [-1.52, -1.381, 7.054], [-4.563, -1.38, 7.054], [-4.558, -7.188, 7.061], [-7.595, -7.188, 7.061], [-6.076, -4.364, 7.805], [-3.036, -4.367, 7.808], [-6.074, -10.175, 7.798], [-3.037, -10.176, 7.8], [-4.558, -4.332, 8.848], [-1.517, -4.334, 8.852], [-4.557, -10.15, 8.846], [-7.592, -10.152, 8.844], [-1.519, -1.478, 9.048], [-4.572, -1.473, 9.047], [-4.558, -7.296, 9.054], [-7.591, -7.292, 9.054], [-3.047, -1.482, 10.062], [-6.083, -1.458, 10.102], [-3.036, -7.251, 10.086], [-6.075, -7.274, 10.096], [-4.564, -4.368, 10.726], [-4.541, -10.128, 10.72], [-1.514, -4.373, 10.734], [-7.602, -10.152, 10.716], [-3.04, -5.618, 11.007], [-6.069, -5.64, 11.029], [-3.044, -11.42, 11.015], [-6.079, -3.1, 11.031], [-3.052, -3.095, 11.026], [-6.078, -11.461, 11.033], [-3.028, -8.888, 11.022], [-6.076, -8.921, 11.023], [-2.428, -0.385, 13.535], [-2.254, -3.633, 13.927], [-8.529, -9.343, 14.136], [-5.34, -2.031, 14.167], [-5.737, -6.766, 14.365], [-5.245, -9.511, 14.76], [-4.543, -4.494, 15.48], [-4.154, 0.289, 15.651], [-8.148, -5.67, 16.314], [-0.779, 0.042, 16.385], [-6.8, -3.006, 16.492], [-7.355, -8.425, 16.551], [-3.466, -2.262, 17.0], [-4.328, -8.156, 16.985], [-3.585, 0.995, 18.27], [-5.208, -4.982, 18.224], [-1.982, -4.235, 18.878], [-3.401, -10.138, 18.83], [-6.592, -1.663, 19.141], [-7.948, -7.237, 19.181], [-3.631, -2.488, 20.617], [-5.022, -8.212, 20.36], [-3.744, -5.531, 20.736], [-2.223, 0.385, 20.736], [-6.741, -4.656, 21.526], [-8.032, -10.462, 21.299]]}, "structure_relaxed_in_r2scan": {"lattice_angstrom": [[-6.077, 0.0, 0.0], [-3.038, -11.616, 0.0], [-1.863, -0.503, 39.318]], "species": ["Pb", "Pb", "Pd", "Pd", "Pb", "Pb", "Pd", "Pd", "Pb", "Pb", "Pb", "Pb", "Pb", "O", "O", "O", "O", "O", "O", "O", "O", "Ga", "Ga", "Ga", "Ga", "Ga", "Ga", "Ga", "Ga", "O", "O", "O", "O", "O", "O", "O", "O", "Ga", "Ga", "Ga", "Ga", "Ga", "Ga", "Ga", "Ga", "O", "O", "O", "O", "O", "O", "O", "O", "O", "O", "O", "O", "O", "O", "O", "O", "Ga", "Ga", "Ga", "Ga", "Ga", "Ga", "Ga", "Ga", "O", "O", "O", "O", "O", "O", "O", "O", "Ga", "Ga", "Ga", "Ga", "Ga", "Ga", "Ga", "Ga", "O", "O", "O", "O", "O", "O", "O", "O", "O", "O", "O", "O", "O", "O", "O", "O", "Ga", "Ga", "Ga", "Ga", "Ga", "Ga", "Ga", "Ga", "O", "O", "O", "O", "O", "O", "O", "O", "Ga", "Ga", "Ga", "Ga", "Ga", "Ga", "Ga", "Ga", "O", "O", "O", "O", "O", "O", "O", "O", "O", "O", "O", "O", "O", "O", "O", "O", "Ga", "Ga", "Ga", "Ga", "Ga", "Ga", "Ga", "Ga", "O", "O", "O", "O", "O", "O", "O", "O", "Ga", "Ga", "Ga", "Ga", "Ga", "Ga", "Ga", "Ga", "O", "O", "O", "O", "O", "O", "O", "O", "Pb", "Pb", "Pb", "Pb", "Pb", "Pd", "Pd", "Pd", "Pb", "Pb", "Pd", "Pd", "Pb", "Pb", "Pb", "Pb", "Pd", "Pd", "Pb", "Pb", "Pb", "Pb", "Pd", "Pd", "Pb", "Pb"], "cartesian_positions_angstrom": [[-4.867, -0.797, -16.895], [-6.464, -6.949, -16.818], [-3.47, -6.414, -16.385], [-1.904, -0.397, -16.24], [-3.402, -9.341, -15.904], [-1.906, -4.13, -15.844], [-5.914, -2.516, -15.115], [-5.3, -7.669, -14.442], [-6.507, -10.184, -14.478], [-3.25, -1.788, -14.046], [-4.953, -4.946, -14.171], [-2.046, -7.049, -13.844], [-0.308, -0.13, -13.726], [-4.557, -4.13, -10.994], [-1.51, -4.125, -10.985], [-7.59, -9.922, -10.977], [-4.553, -9.931, -10.969], [-1.507, -1.598, -10.947], [-4.546, -7.41, -10.95], [-4.562, -1.604, -10.938], [-7.587, -7.403, -10.932], [-6.063, -8.67, -10.725], [-3.032, -2.867, -10.734], [-6.074, -2.867, -10.714], [-3.038, -8.679, -10.707], [-4.55, -5.763, -10.075], [-7.594, -11.563, -10.075], [-4.553, -11.567, -10.064], [-1.512, -5.748, -10.061], [-6.076, -11.554, -9.015], [-3.034, -5.741, -9.012], [-6.066, -5.741, -9.012], [-3.032, -11.548, -9.01], [-6.071, -8.696, -8.823], [-3.035, -2.894, -8.832], [-6.074, -2.896, -8.82], [-3.034, -8.696, -8.814], [-7.588, -8.664, -7.799], [-4.551, -2.858, -7.803], [-4.556, -8.665, -7.796], [-1.52, -2.858, -7.802], [-3.037, -0.041, -7.057], [0.003, -0.042, -7.056], [-3.035, -5.849, -7.055], [-6.072, -5.848, -7.055], [-7.591, -7.047, -6.957], [-1.518, -1.241, -6.959], [-4.554, -1.242, -6.957], [-4.554, -7.048, -6.952], [-1.518, -4.46, -6.867], [-7.592, -10.269, -6.865], [-4.556, -10.27, -6.865], [-4.553, -4.46, -6.866], [-3.038, -11.454, -5.041], [-6.076, -11.453, -5.04], [-6.075, -5.644, -5.039], [-3.037, -5.645, -5.039], [-3.038, -8.846, -4.931], [-6.076, -8.846, -4.931], [-6.076, -3.038, -4.931], [-3.038, -3.038, -4.931], [-7.596, -10.055, -4.864], [-4.557, -10.055, -4.864], [-4.557, -4.247, -4.864], [-1.519, -4.247, -4.864], [-6.076, -1.428, -4.054], [-3.038, -1.428, -4.054], [-6.076, -7.236, -4.054], [-3.038, -7.236, -4.054], [-4.557, -1.385, -3.02], [-1.519, -1.385, -3.02], [-4.557, -7.193, -3.02], [-7.596, -7.193, -3.02], [-7.596, -10.19, -2.931], [-4.557, -10.19, -2.931], [-4.557, -4.382, -2.931], [-1.519, -4.382, -2.931], [-6.076, -10.147, -1.897], [-3.038, -10.147, -1.897], [-3.038, -4.339, -1.897], [-6.076, -4.339, -1.897], [-4.557, -1.52, -1.087], [-1.519, -1.52, -1.087], [-4.557, -7.328, -1.087], [-7.596, -7.328, -1.087], [-3.038, -2.729, -1.02], [-6.076, -2.729, -1.02], [-3.038, -8.537, -1.02], [-6.076, -8.537, -1.02], [-3.038, -0.118, -0.913], [-6.076, -0.118, -0.913], [-3.038, -5.926, -0.913], [-6.076, -5.926, -0.913], [-4.557, -1.303, 0.913], [-1.519, -1.303, 0.913], [-4.557, -7.111, 0.913], [-7.596, -7.111, 0.913], [-7.596, -10.308, 1.02], [-4.557, -10.308, 1.02], [-4.557, -4.5, 1.02], [-1.519, -4.5, 1.02], [-6.076, -11.517, 1.087], [-3.038, -11.517, 1.087], [-3.038, -5.709, 1.087], [-6.076, -5.709, 1.087], [-4.557, -2.89, 1.897], [-1.519, -2.89, 1.897], [-4.557, -8.698, 1.897], [-7.596, -8.698, 1.897], [-3.038, -2.847, 2.931], [-6.076, -2.847, 2.931], [-3.038, -8.655, 2.931], [-6.076, -8.655, 2.931], [-3.038, -0.036, 3.02], [-6.076, -0.036, 3.02], [-3.038, -5.844, 3.02], [-6.076, -5.844, 3.02], [-4.557, -11.61, 4.054], [-7.596, -11.61, 4.054], [-1.519, -5.802, 4.054], [-4.557, -5.802, 4.054], [-3.038, -2.982, 4.864], [-6.076, -2.982, 4.864], [-3.038, -8.79, 4.864], [-6.076, -8.79, 4.864], [-1.519, -4.192, 4.931], [-4.557, -4.192, 4.931], [-7.596, -10.0, 4.931], [-4.557, -10.0, 4.931], [-1.523, -1.584, 5.038], [-4.56, -1.584, 5.039], [-7.598, -7.392, 5.039], [-4.559, -7.391, 5.04], [-6.085, -2.761, 6.865], [-3.042, -2.761, 6.868], [-6.082, -8.567, 6.865], [-3.043, -8.568, 6.868], [-6.086, -0.169, 6.946], [-3.047, -0.172, 6.952], [-6.084, -5.978, 6.95], [-3.042, -5.979, 6.955], [-1.526, -1.372, 7.051], [-4.568, -1.371, 7.049], [-4.563, -7.176, 7.054], [-7.601, -7.18, 7.055], [-6.09, -4.364, 7.801], [-3.039, -4.364, 7.804], [-6.086, -10.171, 7.796], [-3.048, -10.173, 7.8], [-4.566, -4.33, 8.814], [-1.525, -4.329, 8.837], [-4.569, -10.138, 8.821], [-7.604, -10.137, 8.821], [-1.529, -1.461, 9.01], [-4.58, -1.458, 9.003], [-4.569, -7.27, 9.01], [-7.602, -7.268, 9.014], [-3.057, -1.453, 10.044], [-6.091, -1.442, 10.077], [-3.048, -7.237, 10.066], [-6.085, -7.253, 10.074], [-4.571, -4.348, 10.706], [-4.563, -10.12, 10.717], [-1.528, -4.346, 10.746], [-7.617, -10.134, 10.718], [-3.056, -5.602, 10.958], [-6.078, -5.614, 10.971], [-3.055, -11.404, 10.951], [-6.078, -3.085, 10.967], [-3.066, -3.078, 10.956], [-6.099, -11.425, 10.959], [-3.051, -8.876, 10.957], [-6.089, -8.896, 10.965], [-2.306, -0.404, 13.578], [-2.178, -3.639, 13.977], [-8.388, -9.358, 14.184], [-5.259, -2.028, 14.127], [-5.569, -6.73, 14.436], [-5.138, -9.493, 14.785], [-4.459, -4.461, 15.531], [-4.049, 0.263, 15.663], [-8.156, -5.805, 16.295], [-0.678, -0.088, 16.413], [-6.733, -3.051, 16.461], [-7.241, -8.527, 16.614], [-3.435, -2.285, 17.087], [-4.294, -8.312, 17.158], [-3.665, 0.841, 18.348], [-5.173, -5.104, 18.196], [-1.888, -4.293, 18.885], [-3.565, -10.482, 18.946], [-6.518, -1.784, 19.157], [-7.924, -7.211, 19.196], [-3.631, -2.546, 20.634], [-5.062, -8.21, 20.385], [-3.796, -5.525, 20.715], [-2.405, 0.409, 20.876], [-6.718, -4.592, 21.54], [-8.14, -10.395, 21.358]]}}, {"contact_face": "(101)", "contact_strains_percent": [6.8, 4.8], "area_angstrom2": 70.6, "formula": "Ga64O96Pb24Pd12", "electron_barrier_eV": 0.31, "hole_barrier_eV": 3.87, "interface_energy_J_per_m2": 1.15, "k_mesh": [4, 2, 1], "largest_force_eV_per_angstrom": 0.076, "relaxation_settled": true, "thickest_mixed_layer_angstrom": 0.0, "contact_atoms": 36, "contact_atoms_over_3.6_angstrom_from_the_semiconductors": 31, "structure_from_the_learned_potential": {"lattice_angstrom": [[-6.077, 0.0, 0.0], [-3.038, -11.616, 0.0], [-3.418, -5.449, 38.498]], "species": ["Pb", "Pb", "Pd", "Pd", "Pd", "Pd", "Pb", "Pb", "Pb", "Pb", "Pb", "O", "O", "O", "O", "O", "O", "O", "O", "Ga", "Ga", "Ga", "Ga", "Ga", "Ga", "Ga", "Ga", "O", "O", "O", "O", "O", "O", "O", "O", "Ga", "Ga", "Ga", "Ga", "Ga", "Ga", "Ga", "Ga", "O", "O", "O", "O", "O", "O", "O", "O", "O", "O", "O", "O", "O", "O", "O", "O", "Ga", "Ga", "Ga", "Ga", "Ga", "Ga", "Ga", "Ga", "O", "O", "O", "O", "O", "O", "O", "O", "Ga", "Ga", "Ga", "Ga", "Ga", "Ga", "Ga", "Ga", "O", "O", "O", "O", "O", "O", "O", "O", "O", "O", "O", "O", "O", "O", "O", "O", "Ga", "Ga", "Ga", "Ga", "Ga", "Ga", "Ga", "Ga", "O", "O", "O", "O", "O", "O", "O", "O", "Ga", "Ga", "Ga", "Ga", "Ga", "Ga", "Ga", "Ga", "O", "O", "O", "O", "O", "O", "O", "O", "O", "O", "O", "O", "O", "O", "O", "O", "Ga", "Ga", "Ga", "Ga", "Ga", "Ga", "Ga", "Ga", "O", "O", "O", "O", "O", "O", "O", "O", "Ga", "Ga", "Ga", "Ga", "Ga", "Ga", "Ga", "Ga", "O", "O", "O", "O", "O", "O", "O", "O", "Pb", "Pb", "Pb", "Pb", "Pd", "Pb", "Pb", "Pb", "Pd", "Pd", "Pd", "Pb", "Pb", "Pb", "Pd", "Pd", "Pb", "Pb", "Pb", "Pb", "Pb", "Pd", "Pd", "Pb", "Pb"], "cartesian_positions_angstrom": [[-1.792, -7.578, -19.067], [-1.109, -3.309, -14.424], [-3.346, -7.477, -16.886], [-3.132, 0.596, -15.382], [-5.042, -8.41, -14.934], [-4.147, -3.678, -15.076], [-5.754, -6.009, -16.305], [-1.727, -8.833, -15.063], [-3.448, -6.196, -13.994], [-4.527, -1.183, -13.741], [-4.137, -10.635, -13.547], [-4.567, -9.961, -11.038], [-7.602, -9.925, -11.041], [-1.515, -4.132, -11.043], [-4.553, -4.121, -11.028], [-4.555, -7.416, -11.018], [-7.598, -7.398, -11.016], [-4.549, -1.581, -11.022], [-1.518, -1.604, -11.014], [-6.079, -2.883, -10.727], [-3.026, -8.65, -10.717], [-6.095, -8.655, -10.738], [-3.028, -2.886, -10.724], [-1.516, -5.759, -10.096], [-4.556, -5.761, -10.092], [-7.596, -11.546, -10.086], [-4.56, -11.6, -10.06], [-6.075, -5.747, -9.058], [-3.036, -5.749, -9.059], [-3.034, -11.558, -9.045], [-6.084, -11.555, -9.043], [-3.04, -8.711, -8.846], [-6.074, -2.888, -8.852], [-6.077, -8.709, -8.857], [-3.036, -2.89, -8.849], [-7.594, -8.668, -7.804], [-1.516, -2.861, -7.803], [-4.561, -8.67, -7.804], [-4.555, -2.859, -7.805], [-6.075, -5.844, -7.062], [-3.039, -5.846, -7.062], [0.002, -0.038, -7.051], [-3.04, -0.039, -7.05], [-1.518, -1.235, -6.998], [-7.594, -7.041, -7.003], [-4.558, -7.044, -7.0], [-4.557, -1.238, -6.99], [-4.558, -10.271, -6.892], [-1.518, -4.464, -6.896], [-4.556, -4.462, -6.896], [-7.595, -10.269, -6.893], [-3.038, -11.46, -5.066], [-6.076, -11.46, -5.066], [-6.077, -5.653, -5.068], [-3.037, -5.653, -5.069], [-3.038, -8.846, -4.931], [-6.076, -8.846, -4.931], [-6.076, -3.038, -4.931], [-3.038, -3.038, -4.931], [-7.596, -10.055, -4.864], [-4.557, -10.055, -4.864], [-4.557, -4.247, -4.864], [-1.519, -4.247, -4.864], [-6.076, -1.428, -4.054], [-3.038, -1.428, -4.054], [-6.076, -7.236, -4.054], [-3.038, -7.236, -4.054], [-4.557, -1.385, -3.02], [-1.519, -1.385, -3.02], [-4.557, -7.193, -3.02], [-7.596, -7.193, -3.02], [-7.596, -10.19, -2.931], [-4.557, -10.19, -2.931], [-4.557, -4.382, -2.931], [-1.519, -4.382, -2.931], [-6.076, -10.147, -1.897], [-3.038, -10.147, -1.897], [-3.038, -4.339, -1.897], [-6.076, -4.339, -1.897], [-4.557, -1.52, -1.087], [-1.519, -1.52, -1.087], [-4.557, -7.328, -1.087], [-7.596, -7.328, -1.087], [-3.038, -2.729, -1.02], [-6.076, -2.729, -1.02], [-3.038, -8.537, -1.02], [-6.076, -8.537, -1.02], [-3.038, -0.118, -0.913], [-6.076, -0.118, -0.913], [-3.038, -5.926, -0.913], [-6.076, -5.926, -0.913], [-4.557, -1.303, 0.913], [-1.519, -1.303, 0.913], [-4.557, -7.111, 0.913], [-7.596, -7.111, 0.913], [-7.596, -10.308, 1.02], [-4.557, -10.308, 1.02], [-4.557, -4.5, 1.02], [-1.519, -4.5, 1.02], [-6.076, -11.517, 1.087], [-3.038, -11.517, 1.087], [-3.038, -5.709, 1.087], [-6.076, -5.709, 1.087], [-4.557, -2.89, 1.897], [-1.519, -2.89, 1.897], [-4.557, -8.698, 1.897], [-7.596, -8.698, 1.897], [-3.038, -2.847, 2.931], [-6.076, -2.847, 2.931], [-3.038, -8.655, 2.931], [-6.076, -8.655, 2.931], [-3.038, -0.036, 3.02], [-6.076, -0.036, 3.02], [-3.038, -5.844, 3.02], [-6.076, -5.844, 3.02], [-4.557, -11.61, 4.054], [-7.596, -11.61, 4.054], [-1.519, -5.802, 4.054], [-4.557, -5.802, 4.054], [-3.038, -2.982, 4.864], [-6.076, -2.982, 4.864], [-3.038, -8.79, 4.864], [-6.076, -8.79, 4.864], [-1.519, -4.192, 4.931], [-4.557, -4.192, 4.931], [-7.596, -10.0, 4.931], [-4.557, -10.0, 4.931], [-1.519, -1.576, 5.069], [-4.556, -1.575, 5.07], [-7.598, -7.384, 5.063], [-4.556, -7.385, 5.063], [-6.076, -2.764, 6.894], [-3.04, -2.763, 6.892], [-6.074, -8.576, 6.886], [-3.042, -8.57, 6.89], [-6.078, -5.984, 6.978], [-3.04, -5.994, 6.999], [-3.038, -0.182, 7.008], [-6.08, -0.182, 7.003], [-7.593, -7.19, 7.048], [-4.565, -7.187, 7.046], [-1.52, -1.383, 7.065], [-4.56, -1.381, 7.066], [-6.074, -4.368, 7.802], [-3.037, -4.366, 7.798], [-3.041, -10.171, 7.806], [-6.071, -10.171, 7.809], [-4.555, -4.347, 8.843], [-1.518, -4.347, 8.845], [-7.595, -10.136, 8.852], [-4.556, -10.135, 8.854], [-7.586, -7.297, 9.036], [-4.578, -7.29, 9.035], [-1.519, -1.493, 9.06], [-4.56, -1.488, 9.062], [-3.044, -7.262, 10.03], [-6.082, -7.283, 10.103], [-3.039, -1.472, 10.101], [-6.078, -1.467, 10.103], [-4.557, -4.337, 10.719], [-7.586, -10.192, 10.725], [-1.521, -4.349, 10.722], [-4.57, -10.185, 10.731], [-3.045, -5.652, 11.017], [-6.08, -5.633, 11.013], [-6.073, -11.443, 11.01], [-3.04, -11.425, 11.009], [-3.044, -8.888, 11.027], [-3.035, -3.113, 11.028], [-6.08, -8.914, 11.044], [-6.082, -3.106, 11.027], [-2.802, -7.629, 13.424], [-4.311, -11.977, 14.523], [-5.398, -5.37, 13.846], [-7.224, -10.314, 14.721], [-5.452, -8.144, 14.281], [-7.379, -13.409, 15.533], [-2.253, -4.188, 14.667], [-4.015, -9.37, 16.337], [-5.948, -11.409, 17.086], [-3.862, -6.368, 16.105], [-4.452, -13.832, 16.683], [-1.09, -7.116, 16.189], [-5.741, -4.342, 17.235], [-7.335, -9.342, 18.617], [-4.081, -10.258, 19.049], [-0.934, -6.412, 18.841], [-5.795, -16.056, 18.034], [-4.29, -7.354, 19.009], [-2.279, -12.422, 18.506], [-2.408, -15.063, 20.758], [-1.058, -7.004, 21.471], [-3.426, -8.727, 21.378], [-2.28, -4.066, 20.899], [-5.964, -10.206, 21.352], [-4.015, -6.022, 22.117]]}, "structure_relaxed_in_r2scan": {"lattice_angstrom": [[-6.077, 0.0, 0.0], [-3.038, -11.616, 0.0], [-3.359, -5.522, 38.524]], "species": ["Pb", "Pb", "Pd", "Pd", "Pd", "Pd", "Pb", "Pb", "Pb", "Pb", "Pb", "O", "O", "O", "O", "O", "O", "O", "O", "Ga", "Ga", "Ga", "Ga", "Ga", "Ga", "Ga", "Ga", "O", "O", "O", "O", "O", "O", "O", "O", "Ga", "Ga", "Ga", "Ga", "Ga", "Ga", "Ga", "Ga", "O", "O", "O", "O", "O", "O", "O", "O", "O", "O", "O", "O", "O", "O", "O", "O", "Ga", "Ga", "Ga", "Ga", "Ga", "Ga", "Ga", "Ga", "O", "O", "O", "O", "O", "O", "O", "O", "Ga", "Ga", "Ga", "Ga", "Ga", "Ga", "Ga", "Ga", "O", "O", "O", "O", "O", "O", "O", "O", "O", "O", "O", "O", "O", "O", "O", "O", "Ga", "Ga", "Ga", "Ga", "Ga", "Ga", "Ga", "Ga", "O", "O", "O", "O", "O", "O", "O", "O", "Ga", "Ga", "Ga", "Ga", "Ga", "Ga", "Ga", "Ga", "O", "O", "O", "O", "O", "O", "O", "O", "O", "O", "O", "O", "O", "O", "O", "O", "Ga", "Ga", "Ga", "Ga", "Ga", "Ga", "Ga", "Ga", "O", "O", "O", "O", "O", "O", "O", "O", "Ga", "Ga", "Ga", "Ga", "Ga", "Ga", "Ga", "Ga", "O", "O", "O", "O", "O", "O", "O", "O", "Pb", "Pb", "Pb", "Pb", "Pd", "Pb", "Pb", "Pb", "Pd", "Pd", "Pd", "Pb", "Pb", "Pb", "Pd", "Pd", "Pb", "Pb", "Pb", "Pb", "Pb", "Pd", "Pd", "Pb", "Pb"], "cartesian_positions_angstrom": [[-1.814, -7.484, -19.194], [-0.945, -3.573, -14.405], [-3.294, -7.505, -16.955], [-3.067, 0.652, -15.522], [-4.914, -8.428, -14.904], [-4.232, -3.63, -15.143], [-5.736, -6.109, -16.376], [-1.66, -8.816, -15.122], [-3.312, -6.147, -14.112], [-4.499, -1.072, -13.923], [-4.075, -10.706, -13.636], [-4.57, -9.948, -10.972], [-7.601, -9.929, -10.972], [-1.526, -4.13, -10.973], [-4.557, -4.127, -10.974], [-4.558, -7.423, -10.949], [-7.596, -7.41, -10.951], [-4.557, -1.602, -10.949], [-1.53, -1.609, -10.957], [-6.083, -2.879, -10.736], [-3.032, -8.662, -10.716], [-6.088, -8.664, -10.722], [-3.04, -2.881, -10.718], [-1.52, -5.764, -10.078], [-4.559, -5.766, -10.079], [-7.601, -11.564, -10.072], [-4.565, -11.592, -10.057], [-6.077, -5.751, -9.018], [-3.04, -5.754, -9.017], [-3.042, -11.56, -9.012], [-6.085, -11.559, -9.008], [-3.041, -8.704, -8.82], [-6.08, -2.891, -8.831], [-6.078, -8.703, -8.822], [-3.041, -2.892, -8.82], [-7.597, -8.668, -7.8], [-1.52, -2.861, -7.803], [-4.56, -8.667, -7.799], [-4.563, -2.86, -7.805], [-6.077, -5.852, -7.06], [-3.04, -5.851, -7.061], [-0.002, -0.045, -7.054], [-3.042, -0.047, -7.054], [-1.521, -1.245, -6.956], [-7.597, -7.051, -6.956], [-4.558, -7.051, -6.955], [-4.562, -1.246, -6.951], [-4.559, -10.272, -6.863], [-1.518, -4.465, -6.867], [-4.559, -4.464, -6.868], [-7.597, -10.271, -6.863], [-3.04, -11.453, -5.038], [-6.079, -11.454, -5.038], [-6.078, -5.646, -5.039], [-3.04, -5.646, -5.04], [-3.038, -8.846, -4.931], [-6.076, -8.846, -4.931], [-6.076, -3.038, -4.931], [-3.038, -3.038, -4.931], [-7.596, -10.055, -4.864], [-4.557, -10.055, -4.864], [-4.557, -4.247, -4.864], [-1.519, -4.247, -4.864], [-6.076, -1.428, -4.054], [-3.038, -1.428, -4.054], [-6.076, -7.236, -4.054], [-3.038, -7.236, -4.054], [-4.557, -1.385, -3.02], [-1.519, -1.385, -3.02], [-4.557, -7.193, -3.02], [-7.596, -7.193, -3.02], [-7.596, -10.19, -2.931], [-4.557, -10.19, -2.931], [-4.557, -4.382, -2.931], [-1.519, -4.382, -2.931], [-6.076, -10.147, -1.897], [-3.038, -10.147, -1.897], [-3.038, -4.339, -1.897], [-6.076, -4.339, -1.897], [-4.557, -1.52, -1.087], [-1.519, -1.52, -1.087], [-4.557, -7.328, -1.087], [-7.596, -7.328, -1.087], [-3.038, -2.729, -1.02], [-6.076, -2.729, -1.02], [-3.038, -8.537, -1.02], [-6.076, -8.537, -1.02], [-3.038, -0.118, -0.913], [-6.076, -0.118, -0.913], [-3.038, -5.926, -0.913], [-6.076, -5.926, -0.913], [-4.557, -1.303, 0.913], [-1.519, -1.303, 0.913], [-4.557, -7.111, 0.913], [-7.596, -7.111, 0.913], [-7.596, -10.308, 1.02], [-4.557, -10.308, 1.02], [-4.557, -4.5, 1.02], [-1.519, -4.5, 1.02], [-6.076, -11.517, 1.087], [-3.038, -11.517, 1.087], [-3.038, -5.709, 1.087], [-6.076, -5.709, 1.087], [-4.557, -2.89, 1.897], [-1.519, -2.89, 1.897], [-4.557, -8.698, 1.897], [-7.596, -8.698, 1.897], [-3.038, -2.847, 2.931], [-6.076, -2.847, 2.931], [-3.038, -8.655, 2.931], [-6.076, -8.655, 2.931], [-3.038, -0.036, 3.02], [-6.076, -0.036, 3.02], [-3.038, -5.844, 3.02], [-6.076, -5.844, 3.02], [-4.557, -11.61, 4.054], [-7.596, -11.61, 4.054], [-1.519, -5.802, 4.054], [-4.557, -5.802, 4.054], [-3.038, -2.982, 4.864], [-6.076, -2.982, 4.864], [-3.038, -8.79, 4.864], [-6.076, -8.79, 4.864], [-1.519, -4.192, 4.931], [-4.557, -4.192, 4.931], [-7.596, -10.0, 4.931], [-4.557, -10.0, 4.931], [-1.52, -1.585, 5.037], [-4.558, -1.584, 5.036], [-7.598, -7.393, 5.035], [-4.558, -7.394, 5.033], [-6.081, -2.767, 6.865], [-3.045, -2.766, 6.864], [-6.082, -8.575, 6.86], [-3.045, -8.575, 6.861], [-6.083, -5.985, 6.945], [-3.047, -5.987, 6.948], [-3.043, -0.178, 6.955], [-6.082, -0.18, 6.953], [-7.602, -7.185, 7.054], [-4.566, -7.187, 7.054], [-1.524, -1.379, 7.064], [-4.562, -1.379, 7.065], [-6.082, -4.372, 7.802], [-3.05, -4.372, 7.797], [-3.045, -10.179, 7.799], [-6.081, -10.177, 7.802], [-4.564, -4.339, 8.824], [-1.529, -4.338, 8.811], [-7.602, -10.145, 8.819], [-4.562, -10.143, 8.822], [-7.6, -7.299, 9.001], [-4.572, -7.295, 9.005], [-1.525, -1.479, 9.019], [-4.562, -1.481, 9.022], [-3.047, -7.28, 10.048], [-6.088, -7.286, 10.075], [-3.042, -1.468, 10.085], [-6.083, -1.464, 10.083], [-4.565, -4.352, 10.73], [-7.598, -10.179, 10.718], [-1.53, -4.357, 10.707], [-4.567, -10.174, 10.725], [-3.045, -5.634, 10.936], [-6.096, -5.627, 10.926], [-6.081, -11.435, 10.956], [-3.043, -11.427, 10.954], [-3.043, -8.909, 10.976], [-3.04, -3.108, 10.977], [-6.086, -8.921, 10.969], [-6.09, -3.104, 10.971], [-2.723, -7.205, 13.684], [-4.359, -11.929, 14.452], [-5.503, -5.233, 13.93], [-7.217, -10.119, 14.772], [-5.522, -7.885, 14.585], [-7.46, -13.249, 15.11], [-2.396, -4.184, 14.87], [-3.987, -9.413, 16.286], [-5.952, -11.573, 16.945], [-3.823, -6.341, 16.288], [-4.375, -13.816, 16.605], [-1.129, -7.086, 16.662], [-5.536, -4.155, 16.985], [-7.282, -9.616, 18.449], [-4.128, -10.337, 18.915], [-0.367, -5.765, 19.149], [-5.661, -16.0, 18.245], [-4.24, -7.446, 19.014], [-2.245, -12.641, 18.347], [-2.252, -15.156, 20.635], [-1.178, -7.108, 21.348], [-3.428, -8.956, 21.292], [-2.414, -4.328, 21.07], [-5.98, -10.255, 21.301], [-4.17, -6.378, 22.186]]}}], "notes_on_the_results": {"notes": ["at electron barriers under 0.31 eV the Fermi level is inside r²SCAN's own conduction band, whose electrons may hold the barrier up", "the search could add or remove atoms at the chemical potentials given, as if from a reservoir, and the interface energy includes what that gained; had the two crystals been their only source, with pure elements left over, the same cells would give 1.05 J/m², or less if those elements reacted in turn", "in cell 4 the thin contact has sheared, changed its structure or lost its order, as most atoms in its middle have left its crystal's sites, and the interface energy includes what that gained", "the valence edge is the highest level on the k-mesh, without spin–orbit coupling, so the gap and the hole barrier may be a little over this method's converged values"]}, "run_times": ["structure search with the learned potential PET-MAD, 4 runs (195 to 199 atoms): 644 to 979 s each on 16 vCPUs (AMD EPYC, Intel Xeon).", "r²SCAN relaxation, 4 runs (195 to 199 atoms): 229 to 1,142 s each on 16 vCPUs (AMD EPYC, Intel Xeon).", "r²SCAN single point (195 atoms): 541 s on 16 vCPUs (AMD EPYC).", "r²SCAN single point, 3 runs (195 to 199 atoms): 147 to 200 s each on 16 vCPUs (AMD EPYC, Intel Xeon)."]}